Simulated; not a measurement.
{"formula": "BaZr4N6", "space_group": "Cmcm", "property": "orbital make-up of the electronic states", "method": {"name": "r²SCAN, with Löwdin's projections of the states", "program": "our DFT code", "known_error": "In our tests on 61 crystals, our DFT code and VASP agreed within 0.05 eV on a centre and 1 point on a share nine times in ten, but another choice of orbitals often changes a share by 10 to 60% of itself, and typically moves a centre by 0.1 eV, or by 0.3 for an early metal's d and 0.7 for a metal's p."}, "notes": ["Our DFT code projects the states on free atoms' orbitals, made orthogonal by Löwdin's method, and our own script averages over energy, so counts and shares are approximate.", "A shell's centre is the mean energy of the middle 80% of its filled states, over all its element's atoms, and its marks are the means around their 10% and 90% points. Its count includes its share of the bonds, so a formally empty shell has one too.", "What a shell has below the lowest energy that is counted, as in the 2s bands of N, O and F, is left out, so its count can be short.", "Energies are from the valence-band top, and states are counted down to −12 eV, or −17 for Ba 5p. A shell may have gaps between its marks, so its centre is a mean and needn't be a level. Weight in a distant band can pull a mark far out, and the centre too.", "The shares of the highest filled and the lowest empty state are means over any states that are degenerate with them. Those within 0.3 eV can differ, since a flatter band nearby can outweigh that state.", "The rest of the states lies in shells that aren't named, such as most elements' outer s, or in no orbital, as between the atoms. Most metals' empty p shells aren't projected on, so their neighbours' counts and shares take in part of that weight.", "The empty d shell of Ba is projected on for the shares, and not for the counts.", "The d shell of Ba is wide enough to take in part of the neighbours' states, so its weight in the filled states can be too high.", "These states are calculated without spin–orbit coupling, which would split Ba 5p."], "structure": {"cell": {"a": 3.27, "b": 10.889, "c": 17.207}, "sites": [["Ba", "4c", 0, 0.1518, 0.25], ["Zr", "8f", 0, 0.1011, 0.6363], ["Zr", "8f", 0, 0.3687, 0.5455], ["N", "4a", 0, 0, 0], ["N", "4c", 0, 0.8436, 0.25], ["N", "8f", 0, 0.2634, 0.0788], ["N", "8f", 0, 0.4761, 0.6439]], "relaxed_in": "r²SCAN", "starting_structure": "a calculated one from the Alexandria database"}, "values": {"filled_shells": {"Ba 5p": {"electrons_per_atom": 5.9, "centre_eV": -11.39, "lower_mark_eV": -13.6, "upper_mark_eV": -9.2}, "Zr 4d": {"electrons_per_atom": 2.1, "centre_eV": -2.95, "lower_mark_eV": -4.5, "upper_mark_eV": -1.3}, "N 2p": {"electrons_per_atom": 4.2, "centre_eV": -2.34, "lower_mark_eV": -4.0, "upper_mark_eV": -0.7}}, "shares_within_0.3_eV_of_the_valence_band_top_percent": {"N 2p": 80, "Zr 4d": 13, "Ba 5d": 3, "the rest": 4}, "shares_within_0.3_eV_of_the_conduction_band_bottom_percent": {"Zr 4d": 59, "N 2p": 33, "Ba 5d": 5, "the rest": 4}, "shares_of_the_highest_filled_state_percent": {"N 2p": 81, "Zr 4d": 14, "Ba 5d": 2, "the rest": 3}, "shares_of_the_lowest_empty_state_percent": {"Zr 4d": 51, "N 2p": 35, "Ba 5d": 10, "the rest": 4}}, "ground_state": {"method": "r²SCAN", "program": "our DFT code", "energy_above_hull_meV_per_atom": 13, "magnetic_order": "none"}, "notes_on_the_results": {"notes": ["The highest energy at which Ba 5p holds most of the states is −10.23 eV, and the next band begins 5.10 eV above that.", "The remaining notes are on the crystal's structure and ground state.", "At its size, the gap in r²SCAN is typically 20 to 40% too narrow, by our tests, and can be under half the real one."]}, "run_times": {"this_property": ["Our DFT code, r²SCAN single point with density of states, 2 runs (22 atoms, 243 k-points, 1,296-point k-mesh for the density of states): 76 to 77 s each on 16 vCPUs (AMD EPYC).", "Of these, the runs added for the analysis of the shells (methods run: r²SCAN) used 20 vCPU-minutes.", "Of these, the runs added for the analysis of the band edges (methods run: r²SCAN) used 21 vCPU-minutes.", "A calculation may also rest on runs that weren't added for it."]}}